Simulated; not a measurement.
{"formula": "YbFe2Si2", "space_group": "I4/mmm", "property": "pair of antisites", "of": {"defect": "Fe and Si on each other's sites", "charge": 0}, "method": {"name": "r²SCAN supercell, relaxed in a fixed cell", "program": "dft", "known_error": "It wasn't checked against measurement; in our tests larger cells changed it by up to 0.52 eV, and may change it by more where the two atoms aren't neighbours or leave their sites."}, "notes": ["Two nearby atoms of unlike elements, from among Fe, Si and Yb, were exchanged in a ferromagnetic supercell of 60 atoms that repeats every 10.5 Å, and all atoms were relaxed in the fixed cell.", "The values leave out spin–orbit coupling.", "The remaining notes are on the crystal's structure and ground state.", "r²SCAN binds trivalent Yb too weakly, by about 0.6 eV for each Yb atom beyond its usual error, and divalent YbCl₂ by 0.4, in our tests against measurement. It also puts Yb's filled 4f levels too high, which narrows the gap of a compound of divalent Yb or closes it.", "r²SCAN can give a metal moments that are too large, or that the real one lacks, and can choose the wrong order."], "caution": "The crystal's structure or ground state is in some doubt; see the notes after the results.", "values": {"energy_to_exchange_two_nearby_atoms_eV": 2.11}, "structure": {"cell": {"a": 3.824, "c": 10.453}, "sites": [["Yb", "2a", 0, 0, 0], ["Fe", "4d", 0, 0.5, 0.25], ["Si", "4e", 0, 0, 0.3861]], "relaxed_in": "r²SCAN", "starting_structure": "a calculated one from the Materials Project"}, "ground_state": {"method": "r²SCAN", "program": "dft", "energy_above_hull_meV_per_atom": 0, "magnetic_order": "ferromagnetic"}, "notes_on_the_results": {"notes": ["The cheapest pair that stays exchanged is Fe–Si (2.38 Å), whose exchange takes 2.11 eV.", "The mean distance to the atoms that were nearest to each site goes from 2.38 to 2.43 Å with Si on Fe's site (3 Si and 1 Fe) and from 2.38 to 2.37 Å with Fe on Si's site (2 Si and 3 Fe).", "The exchanged atoms' moments: Fe +2.4 μB, against +2.5 on its own site. Each is counted in a sphere whose size follows the atom's shortest bond, so part of a change can come from that. It changes the crystal's net moment by +1.87 μB.", "A learned potential (PET-OMat) gave DFT its first guesses, and found no other low minimum by pushing the atoms around this pair, leaving aside any in which it goes back. Also relaxed: Si–Yb (4.04 Å), 5.56 eV higher. Si–Yb (2.95 Å) doesn't count, since on relaxing one of the two atoms goes back to its own site. A further pair was relaxed only with that potential, which puts Fe–Yb (3.24 Å) higher, though it can misrank them.", "The remaining notes are on the crystal's structure and ground state.", "Spin–orbit coupling takes the ground state's density of states at the Fermi level from 0.87 to 1.45 per eV per atom. So large a change may come from a sharp peak, and is then unreliable."]}, "run_times": {"this_property": ["The learned potential PET-OMat, relaxations of a supercell with an antisite pair, 2 runs (60 atoms): 32 s (3 defect positions) and 54 s (1 defect position) on 16 vCPUs (AMD EPYC).", "r²SCAN relaxation in a fixed cell, 6 runs (60 atoms, 16 k-points, spin-polarised): from 2.1 min (6 steps) to 9.2 min (17 steps) on 16 vCPUs (Intel Xeon), summing to 26 min.", "r²SCAN single point, 8 runs (spin-polarised): from 71 s (5 atoms, 2,160 k-points) to 41 min (60 atoms, 180 k-points) on 16 vCPUs (Intel Xeon), summing to 69 min.", "r²SCAN single point (5 atoms, 192 k-points, spin-polarised): 21 s on 4 vCPUs (Intel Xeon).", "Together these used 26 vCPU-hours.", "Its runs, timed or not, include those on the perfect crystal."]}}